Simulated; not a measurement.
{"step": "Al(Me-amd)I2* → Al(Me-amd)I* + I*", "abbreviations": {"Me-amd": "N,N'-dimethylacetamidinate, C4H9N2"}, "face": "Ni₂Al₃(10-11)", "about": "Part of a network of reactions for the thermal atomic layer deposition of Ni2Al3 on itself. The slab was cut from the crystal at rev-vdW-DF2's lattice (a = 4.023, c = 4.895 Å), and is 8.5 Å thick, with its lowest 56% of atoms held and Al outermost. In rev-vdW-DF2 it had the lowest surface energy of 27 endings of 9 low-index faces that aren't polar, each in its smallest cell, at chemical potentials midway between those of the film's equilibria with its two neighbouring solids. In rev-vdW-DF2's tests of this slab with Cl, CO and an adatom, a finer k-mesh than the energies' moved an energy of adsorption by up to 0.01 eV (0.9%), a wider cell (where the site was the same) by 0.01 eV (0.9%), and more held layers by 0.04 eV (2.9%), where the percentages are of those energies' mean size.", "method": "Plane-wave PAW DFT in our DFT code. rev-vdW-DF2 made the structures and vibrations, from starts that learned potentials proposed, and r²SCAN+rVV10, optB88-vdW and RPBE are single points on those structures. optB88-vdW is close kin to rev-vdW-DF2, so their agreement shows little, and RPBE has no dispersion, so it binds large fragments too weakly. A star marks what is adsorbed. Each fragment is alone in its cell on a clean face, where a film that grows is crowded and rough. Energies are electronic, with no zero-point energy unless they say so. The slab is Al60Ni30, with its lowest 50 atoms held, in a cell of 1.21 nm² by 25 Å, with a dipole correction. Its k-mesh is 2×2 shifted for structures and 3×3 for energies, which are extrapolated from a Gaussian smearing of 0.2 eV. Each energy had a search for lower electronic states. rev-vdW-DF2's also tested for a magnet, and the other methods have spin only where it found one. Wavenumbers are with the slab held still, so by the reduced mass the stretch of a bond to one of its atoms is too low, by up to about half where that atom is much the lighter. Reactants and products are each at their lowest found, and apart, from runs that aren't among those timed here. Free molecules and solids were relaxed in rev-vdW-DF2 too, in cells and meshes of their own, and each method has one cutoff for them and the slab. Atoms count as bonded within 1.22 times the sum of their covalent radii plus 0.1 Å, and hollows of different stacking aren't told apart.", "search": "The learned potential PET-MAD began 18 scans and 40 guesses with the bonds half made, and refined the lowest, which it also tried at 24 other places. Another learned potential climbed from 32 copies of the lowest tops. DFT tried 3 of the lowest paths, and a lower one may exist. Moves between sites and conformers are taken to be faster than the step. One calculator jumped between all these structures, which is the likely cause of any warning on its trajectory's energy.", "known_errors": ["Against 15 barriers of small molecules on Ru, Rh, Ir and NiAl, derived from measurements (three are those of functionals that match molecular beams, one of them RPBE), the mean absolute error was 0.41 eV (46% of the mean size) in rev-vdW-DF2, 0.50 (55%) in r²SCAN+rVV10, 0.35 (39%) in optB88-vdW and 0.16 (18%) in RPBE. On average rev-vdW-DF2 put the 7 from the gas 0.56 eV (77%) too low, the 5 splittings on the surface 0.29 eV (31%) too low and the 3 recombinations 0.28 eV (22%) too high. In rev-vdW-DF2, 29 differences between them of over 0.2 eV (0.87 on average) were 58% off, and 86% had the right sign. So rev-vdW-DF2 missed our pass mark (0.2 eV and 25%, with differences under 50% off and 85% right in sign). RPBE met it. Trends between faces are barely tested. No measured case had a halogen, a precursor or a large ligand, or was on Mo or a silicide.", "In all 26 whole reactions that were checked against tabulated enthalpies (of metal halides, carbonyls and RuO₄), all four methods put the way from the gaseous precursor to the film too far uphill, by a mean 1.6 to 1.9 eV a molecule (47% to 57% of the mean size). Their spread doesn't show this error, and how it's shared among the steps is unknown.", "A random 162 steps were searched again on PET-MAD alone, about three times as hard and from another seed. In rev-vdW-DF2 its top was over 0.1 eV lower (about 14% of a typical barrier) in 24, and that much higher in 11. Only 10 of the lower ones were converged saddles that lead to the products, and those were at most 0.5 eV lower.", "As a test of the program alone, VASP made r²SCAN+rVV10 single points on the same structures for 1099 steps of smaller fragments without spin. Its barriers differed from our DFT code's by a mean 0.004 eV (0.6% of their mean size), and by at most 0.03."], "outcome": "On the lowest proposed path DFT found no saddle, and its start relaxed straight to the products. The top is no stationary point: DFT relaxed it with its reacting coordinates held where PET-MAD's path was highest, and with springs on any other bond within the adsorbate that was about to part.", "reaction_energy_eV": {"rev-vdW-DF2": -0.68, "r²SCAN+rVV10": -0.77, "optB88-vdW": -0.71, "RPBE": -1.01, "range": "0.33 eV, 42% of their mean size (0.09 eV without RPBE)", "signs": "agree"}, "in_rev-vdW-DF2": {"apart": {"Al(Me-amd)I2*": "Al to 3 Al; N to 1 Al (×2); C to 1 Al; I to 1 Al (×2)", "Al(Me-amd)I*": "Al to 3 Al; N to 1 Al (×2); C to 1 Al", "I*": "I to 2 Al"}, "along_the_path": {"top": {"eV_against_the_top_on_the_structures_mesh": 0.0, "parting_Al1–I18_Å": 4.22, "bonded": "Al to 3 Al; N to 1 Al (×2); C to 1 Al; I to 1 Al (×2)"}, "after": {"eV_against_the_top_on_the_structures_mesh": -0.23, "parting_Al1–I18_Å": 4.9, "bonded": "Al to 3 Al; N to 1 Al (×2); C to 1 Al; I to 2 Al (×2)"}}, "at_the_top": {"bonds_to_the_slab_Å": {"Al1–Al(s)": [2.48, 2.93, 3.04], "N6–Al(s)": [2.02], "C7–Al(s)": [2.09], "N12–Al(s)": [2.02], "I17–Al(s)": [2.75], "I18–Al(s)": [2.65]}, "own_bonds_Å": {"Al1–N6": 2.0, "C2–N6": 1.48, "Al1–C7": 2.54, "N6–C7": 1.53, "C7–C8": 1.52, "Al1–N12": 1.96, "C7–N12": 1.54, "N12–C13": 1.48, "Al1–I17": 3.12}, "bader_charge_e": -2.81, "bader_charges_e": {"Al1": 0.98, "C2": 0.3, "N6": -1.47, "C7": -0.06, "C8": 0.02, "N12": -1.49, "C13": 0.31, "I17": -0.7, "I18": -0.73}, "work_function_eV": {"clean": 3.87, "with_it": 3.9}, "largest_move_of_a_slab_atom_Å": 0.37, "wavenumbers_cm-1": "12 14 26 33 86 100 108 110 119 148 192 206 236 240 252 290 311 338 342 365 380 410 501 532 635 697 725 995 1028 1051 1061 1067 1098 1101 1130 1168 1351 1393 1399 1418 1421 1440 1441 1457 1459 2895 2900 2906 2967 2970 2985 2995 2999 3008", "structure_Å": "Al1 0.00 0.00 2.11; C2 2.90 0.39 3.08; H3 3.85 0.92 2.88; H4 2.59 0.62 4.11; H5 3.11 -0.69 3.02; N6 1.87 0.72 2.07; C7 1.34 2.16 2.03; C8 1.83 3.01 3.19; H9 1.55 2.60 4.18; H10 2.92 3.11 3.15; H11 1.41 4.02 3.11; N12 -0.18 1.95 2.04; C13 -0.99 2.77 2.97; H14 -0.93 3.85 2.71; H15 -2.04 2.46 2.88; H16 -0.68 2.65 4.02; I17 -2.82 -1.09 2.88; I18 0.50 -4.15 2.68; Al(s) -0.21 -0.74 -0.25; Al(s) 2.37 0.10 0.21; Al(s) -0.91 1.97 0.15; Al(s) 1.84 2.92 0.14; Al(s) -2.90 -1.23 0.13; Al(s) 0.43 -3.35 0.15"}}, "notes": ["Past the top further bonds part, to give Al(Me-amd)* + 2 I*, so the path doesn't end at the equation's products, and any backward rate follows only from detailed balance.", "No barrier was sought between the gas and its adsorbed state.", "In rev-vdW-DF2, r²SCAN+rVV10, optB88-vdW, RPBE the top lies below the reactants or the products, so the barrier is at least the rise to the higher of those."], "run_times": ["a search for a fragment's poses with the learned potential PET-MAD (108 atoms): 796 s on 16 vCPUs (AMD EPYC).", "a search for a step's saddles with the learned potential PET-MAD (108 atoms): 1,391 s on 16 vCPUs (Intel Xeon).", "rev-vdW-DF2 search for a saddle and its ends in our DFT code, with the learned potential PET-MAD choosing the steps, 2 runs (108 atoms): 566 to 1,726 s each on 16 vCPUs (AMD EPYC).", "rev-vdW-DF2 relaxation of a slab in our DFT code (90 atoms): 31 s on 16 vCPUs (AMD EPYC).", "rev-vdW-DF2 single point on a slab in our DFT code, with a search for lower electronic states, 3 runs (90 to 108 atoms): 43 to 765 s each on 16 vCPUs (Intel Xeon).", "r²SCAN+rVV10 single point on a slab in our DFT code, with a search for lower electronic states, 2 runs (90 to 108 atoms): 135 to 159 s each on 16 vCPUs (AMD EPYC).", "optB88-vdW single point on a slab in our DFT code, with a search for lower electronic states, 2 runs (90 to 108 atoms): 32 to 65 s each on 16 vCPUs (AMD EPYC, Intel Xeon).", "RPBE single point on a slab in our DFT code, with a search for lower electronic states, 2 runs (90 to 108 atoms): 35 to 42 s each on 16 vCPUs (AMD EPYC).", "searches for saddles and their ends with a learned potential, and not DFT (108 atoms): 30 s on one shared H100.", "rev-vdW-DF2 force constants of an adsorbate by finite differences in our DFT code, 3 runs (108 atoms): 526 to 1,880 s each on 16 vCPUs (AMD EPYC, Intel Xeon)."]}